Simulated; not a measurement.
{"formula": "Li2TiF6", "space_group": "P4_2/mnm", "property": "lattice thermal conductivity", "of": {"temperature_K": 600}, "method": {"name": "the phonons' Boltzmann equation with three-phonon, four-phonon and isotope scattering, and wave-like tunnelling between branches, on forces from r²SCAN", "program": "The DFT code, phono3py 4.13 and FourPhonon 1.3, with our own scripts for the force constants", "known_error": "In our tests near 300 K, some in PBEsol, crystals that were too anharmonic for this method or had imaginary modes came out at 0.3 to 4 times the measured value."}, "notes": ["An element's sites are numbered in the order in which the structure lists them.", "Wavevectors q are in the reciprocal axes of the conventional cell.", "The remaining notes are on the crystal's structure and ground state.", "The gap of a halide in r²SCAN is typically 25 to 35% too narrow, by our tests."], "caution": "Some of these results are doubtful; see the notes after them.", "structure": {"cell": {"a": 4.623, "c": 8.876}, "sites": [["Li", "4e", 0, 0, 0.3384], ["Ti", "2a", 0, 0, 0], ["F", "4f", 0.2874, 0.2874, 0], ["F", "8j", 0.3056, 0.3056, 0.3452]], "relaxed_in": "r²SCAN", "starting_structure": "a measured one from the Crystallography Open Database"}, "values": {"conductivity_W_per_m_K": null}, "ground_state": {"method": "r²SCAN", "program": "dft", "energy_above_hull_meV_per_atom": 0, "magnetic_order": "none"}, "notes_on_the_results": {"notes": ["The conductivity isn't settled, since at 600 K the calculated widths of its phonons are on average 18.5% of their frequencies, counting none as over 100%, and we trust this perturbation theory only up to 8%. Without four-phonon scattering, whose calculated rates are unsure once they are so high, the mean width would be 9.2%. The fitted force constants give no imaginary phonon.", "The solution itself came to 1.70 W/(m K), as a mean over directions. That and the figures below may be far off, and count as no values. In our tests, crystals that were too anharmonic mostly came out at 0.4 to 0.9 times their measured conductivities, but CuI at 4 times. The force constants were fitted to the forces in 66 randomly displaced supercells, with Born charges found by perturbation theory with r²SCAN.", "By direction, the solution came to 1.81 W/(m K) in the plane of a and b, and 1.46 along c.", "The heat capacity is 3.71 MJ/(m³ K). In displacements as large as classical thermal motion's, the cubic forces are 28% of the harmonic ones. The strongest bonds set that figure, which says little of a loosely held atom. Over all the modes, most of which carry little heat, the phonons' widths are on average 18.5% of their frequencies, and would be 9.2% without four-phonon scattering. Four-phonon collisions make 25% of the scattering of those that carry the heat.", "Half of the heat is carried by phonons below 88 cm⁻¹, and nine tenths below 514, in a spectrum that reaches 718. Half is carried by free paths of over 1.9 nm, in modes that hold 2.3% of the heat capacity. Half is carried by phonons that are faster than 2.7 km/s, and half by those that live longer than 0.70 ps. These medians follow whichever modes still carry the heat, so more scattering can raise them.", "By frequency, in steps of 100 cm⁻¹ from zero, the shares of the heat are 57, 23, 6, 1, 2, 5 and 6%. By branch, counted from the lowest at each wavevector, the first 6 carry 26, 15, 14, 4, 3 and 4%, and the other 48 together 33%.", "These are the 8 modes with the largest shares of the heat on this mesh of 405 wavevectors, each with its number of equivalent wavevectors, its frequency, speed and lifetime, and their joint share: branch 3 at q = (1/9, 0, 0), ×4, 43 cm⁻¹, 5.1 km/s, 3.1 ps, 3.6%; branch 1 at q = (1/9, 0, 1/5), ×8, 37 cm⁻¹, 3.3 km/s, 3.8 ps, 3.1%; branch 1 at q = (1/9, 0, 0), ×4, 25 cm⁻¹, 3.1 km/s, 5.8 ps, 2.6%; branch 3 at q = (1/9, 0, 1/5), ×8, 59 cm⁻¹, 5.0 km/s, 1.4 ps, 2.5%; branch 1 at q = (1/9, 1/9, 0), ×4, 29 cm⁻¹, 2.7 km/s, 9.0 ps, 2.4%; branch 1 at q = (1/9, 1/9, 1/5), ×8, 38 cm⁻¹, 2.9 km/s, 3.5 ps, 1.9%; branch 2 at q = (1/9, 0, 1/5), ×8, 39 cm⁻¹, 3.5 km/s, 1.7 ps, 1.6%; branch 1 at q = (2/9, 1/9, 1/5), ×16, 57 cm⁻¹, 3.2 km/s, 1.4 ps, 1.5%. The modes nearest Γ also stand for the longer waves that the mesh misses, so their shares, and those of the lowest frequencies, depend on the mesh. The four-phonon rates are sampled at random, so the lifetime and share of a mode that is scattered mostly that way can be far off.", "It would be 22% higher without four-phonon scattering, the same with one isotope of each element, and the same by relaxation times. Tunnelling between modes gives 46% of it, or 0.78 W/(m K), which is left out of the shares of the heat above. Our own correction for the longest sound waves, which phono3py's mesh samples poorly, gives 6% of the conductivity. In grains of 100 nm, whose walls scatter every phonon, it is 1.65 W/(m K), or 97% as much. That includes 0.78 W/(m K) of tunnelling, which was calculated again with the walls' scattering added to the modes' widths. Of the heat in those grains, tunnelling aside, half is carried below 92 cm⁻¹ and nine tenths below 547, and the lowest three branches carry 53%. With tunnelling, the conductivity within such a grain is 1.77 W/(m K) along a, 1.77 along b and 1.42 along c. Tunnelling isn't calculated again for the mean values without four-phonon scattering and with one isotope of each element, but is held at 0.78 W/(m K).", "By the fitted force constants, the lowest optical mode at Γ is 68 cm⁻¹, moving the atoms mostly perpendicular to c, with 100% of its kinetic energy on F (59% on F2 and 41% on F1); and the lowest mode of the waves that double the cell, at Z, is 56 cm⁻¹, moving the atoms mostly perpendicular to c, with 63% of its kinetic energy on F (40% on F2 and 23% on F1) and 30% on Ti. A mode can be low because its atoms are heavy, so these shares needn't show which atom is held most loosely.", "At 600 K its phonons are strongly damped. Heat then also shifts their frequencies, which is left out, and can change the value by a third or more.", "A separate calculation of its harmonic spectrum, by frozen waves, found no imaginary mode at its own wavevectors."]}, "run_times": {"this_property": ["Drawing of randomly displaced supercells: 2 s on 4 vCPUs (AMD EPYC).", "r²SCAN single point, 20 runs: from 20 s (54 atoms, 2×2×2 k-mesh) to 32 s (72 atoms, 4 k-points) on 4 vCPUs (AMD EPYC), summing to 7.8 min.", "r²SCAN single point, 50 runs: from 7 s (72 atoms, 6 k-points) to 20 s (90 atoms, 2×2×2 k-mesh) on 16 vCPUs, summing to 10 min.", "r²SCAN DFPT permittivity and Born charges with their ground state (18 atoms, 75 k-points, further k-points of its own for the field's response): 8 s on 16 vCPUs (AMD EPYC).", "phono3py and FourPhonon, phonon Boltzmann transport with three-phonon scattering and randomly sampled four-phonon processes, after a fit of force constants to given forces (18 atoms, 405 three-phonon q-points): 3.1 min on 16 vCPUs (AMD EPYC).", "Together these used 4.2 vCPU-hours."]}}